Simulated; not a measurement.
{"formula": "TlHSO4", "space_group": "P2_1/m", "property": "band gap", "method": {"name": "HSE06, without phonons or spin–orbit coupling, but for the values that name the coupling", "program": "dft", "known_error": "In our tests on 56 compounds of Tl, Pb or Bi, HSE06 without spin–orbit coupling missed the measured gap by 0.5 eV on average, and was usually too wide."}, "notes": ["HSE06's band edges were sought on its k-mesh, at points where the ground state's bands lie at or near their edges, and where its own levels pointed to a narrower gap. So a place that symmetry doesn't fix is usually taken from those bands, and is only rough.", "The change that spin–orbit coupling makes to the gap is from HSE06 made self-consistent with it.", "In our tests on 16 gaps under 4 eV, HSE06 with the coupling was 0.2 eV narrower than measured on average, and it can be 1 eV narrower in an ionic crystal.", "Coordinates of k are in the reciprocal axes of the conventional cell."], "structure": {"cell": {"a": 5.257, "b": 5.668, "c": 6.846, "beta": 101.34}, "sites": [["Tl", "2e", 0.4928, 0.25, 0.7085], ["H", "2a", 0, 0, 0], ["S", "2e", 0.9699, 0.25, 0.2576], ["O", "2e", 0.2532, 0.25, 0.3059], ["O", "2e", 0.842, 0.25, 0.4257], ["O", "4f", 0.1214, 0.5355, 0.8715]], "relaxed_in": "r²SCAN", "starting_structure": "a calculated one, made by putting other elements into a structure from the Materials Project or the Crystallography Open Database and relaxing it with the learned potential PET-OMat"}, "values": {"band_gap_eV": 5.86, "gap_type": "indirect", "valence_top_at": "near k = (0, 0.38, 0)", "conduction_bottom_at": "near k = (0, 0.43, 0.5)", "least_direct_gap_eV": 5.93, "least_direct_gap_at": "near k = (0, 0.43, 0.5)", "band_gap_with_spin_orbit_eV": 5.61, "least_direct_gap_with_spin_orbit_eV": 5.68}, "ground_state": {"method": "r²SCAN", "program": "dft", "energy_above_hull_meV_per_atom": 12, "band_gap_eV": 5.0, "band_gap_with_spin_orbit_eV": 4.73, "magnetic_order": "none"}, "notes_on_the_results": {"notes": ["The remaining notes are on the crystal's structure and ground state.", "The crystal lies 12 meV per atom above another structure of this formula, one built by analogy with a form of CsHSO₄, in space group P2_1/c."]}, "run_times": {"this_property": ["HSE06 single point with band energies, 2 runs (14 atoms): 6 s (24 k-points, bands at 3 k-points) and 8 s (30 k-points, bands at 9 k-points) on 16 vCPUs (AMD EPYC).", "HSE06+SOC single point with band energies (14 atoms, 24 k-points, bands at 3 k-points): 26 s on 16 vCPUs (AMD EPYC).", "Together these used 11 vCPU-minutes."]}}